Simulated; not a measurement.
{"formula": "TiNiBe4", "space_group": "F-43m", "property": "magnetic ground state among collinear orders", "method": {"name": "r²SCAN", "program": "dft", "known_error": "On metals of V to Ni other than oxides and halides in our tests, it told rightly whether a magnet has a net moment or is an antiferromagnet in 82 of 96, made strong magnets' net moments 14% too large on average, and gave moments to 13 of 22 that have no magnetic order. Its competing phases and elements may have used any of our builds. Put on one zero, their energies agreed within 0.13 meV per atom in nine of ten, but about one magnetic run in fifty ended in another state."}, "notes": ["The moments are spins alone, and a site's is that within a sphere whose radius is about 0.4 of its atom's shortest bond.", "The polarisation is averaged over about 0.1 eV.", "Moments that are too large can reverse the polarisation's sign, as they do in iron.", "In our tests r²SCAN made most magnetic metals' net moments too large, a few by over half. A weak moment can be several times too large, and even a large one may not be real."], "caution": "Some of these results are doubtful; see the notes after them.", "values": {"magnetic_order": "ferromagnetic", "kind_of_order_is_decided_in_this_method": true, "net_moment_μB_per_formula_unit": 1.99, "magnetisation_T": 0.4, "site_moments_μB": {"Ti": 0.84, "Ni": 0.53, "Be": 0.06}, "list_of_orders": [{"order": "parallel spins", "energy_meV_per_magnetic_atom": 0}, {"order": "spins opposed in 1/4 of the Ni–Ti pairs at 2.66 Å, half of the Ni–Ni pairs at 4.34 Å and 7/12 of the Ni–Ti pairs at 5.09 Å (0.4 μB on Ti)", "energy_meV_per_magnetic_atom": 131}, {"order": "spins opposed in 1/4 of the Ni–Ti pairs at 2.66 Å, half of the Ni–Ni pairs at 4.34 Å and 3/4 of the Ni–Ti pairs at 5.09 Å (0.3 μB on Ti)", "energy_meV_per_magnetic_atom": 143}]}, "structure": {"cell": {"a": 6.136}, "sites": [["Ti", "4a", 0, 0, 0], ["Ni", "4c", 0.25, 0.25, 0.25], ["Be", "16e", 0.6256, 0.6256, 0.6256]], "relaxed_in": "r²SCAN", "starting_structure": "a calculated one from the Alexandria database"}, "ground_state": {"method": "r²SCAN", "program": "dft", "energy_above_hull_meV_per_atom": 86}, "notes_on_the_results": {"notes": ["By their coarse meshes of k-points, the list's energies can be several meV off.", "This is the lowest state found from nine collinear starts. The list's distances and energies, per Ti or Ni atom, are from rougher runs with fewer k-points, on the structure relaxed from parallel spins. With the two compared states relaxed and with the full k-points, the best other state of short period (spins opposed in 1/4 of the Ni–Ti pairs at 2.66 Å, half of Ni–Ni at 4.34 Å and 3/4 of Ni–Ti at 5.09 Å) lies 140 meV per Ti or Ni atom higher. An order that turns over less often, as with two layers up and two down, or unevenly, as with one spin in four, lies closer to parallel spins, at +131 meV per Ti or Ni atom in the rougher runs, but isn't counted as the best other state. The list leaves out further states, from +146 up.", "The minority spin has a gap of 0.65 eV, with the Fermi level within 0.05 eV of its upper edge."]}}